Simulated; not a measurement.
{"formula": "Ca2FeH6", "space_group": "Fm-3m", "property": "Bader charges", "method": {"name": "r²SCAN, with Bader's analysis of the density", "program": "our DFT code", "known_error": "In our tests on over 100 crystals, our DFT code's and VASP's mean charges of an element differed by 0.01 e in the median, and by about 0.3 e at most, in perchlorates, where our DFT code's match a calculation with all the electrons."}, "notes": ["A Bader charge is not an oxidation state: in a salt it's usually smaller, and in an alloy it also counts how the atoms share the space.", "Our own script averages the atoms' charges, and gives any maximum of the density on a bond between two like atoms of a non-metal or metalloid to those atoms.", "The remaining notes are on the crystal's structure and ground state.", "The gap in r²SCAN is typically 20 to 30% too narrow, by our tests."], "structure": {"cell": {"a": 6.981}, "sites": [["Ca", "8c", 0.25, 0.25, 0.25], ["Fe", "4a", 0, 0, 0], ["H", "24e", 0.2283, 0, 0]], "relaxed_in": "r²SCAN", "starting_structure": "a calculated one from the Materials Project"}, "values": {"mean_charges_e": {"Ca": 1.49, "Fe": 0.34, "H": -0.55}, "mean_basin_volumes_Å3": {"Ca": 12.7, "Fe": 11.1, "H": 8.1}}, "ground_state": {"method": "r²SCAN", "program": "our DFT code", "energy_above_hull_meV_per_atom": 0, "magnetic_order": "none"}, "run_times": {"this_property": ["Our DFT code, r²SCAN single point with Bader charges (9 atoms, 432 k-points): 8 s on 4 vCPUs (Intel Xeon)."]}}